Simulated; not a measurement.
{"formula": "Sc4Ni3Ru", "space_group": "P4/mmm", "property": "plasma frequency and Fermi velocity", "method": {"name": "r²SCAN", "program": "The DFT code and BoltzTraP2 26.3.1", "known_error": "In our tests on 28 metals, its plasma frequencies missed the measured ones by 13% in the median and were mostly too high, most of all in the magnets Fe and FeSn, at 1.7 and 2.6 times the measured."}, "notes": ["BoltzTraP2 interpolated the bands from 396 irreducible k-points. The sums over the Fermi surface are at 300 K, without spin–orbit coupling. The plasma frequency is Drude's, unscreened. All electrons are taken to have one mean free path λ, which isn't calculated. Correlations that make electrons heavier are left out."], "values": {"plasma_frequency_eV": 5.06, "rms_fermi_velocity_1e5_m_per_s": 5.24, "resistivity_times_mean_free_path_1e-16_ohm_m2": 10.5, "lowest_plasma_frequency_eV": 4.74, "highest_plasma_frequency_eV": 5.65, "resistivity_times_mean_free_path_along_best_axis_1e-16_ohm_m2": 8.72, "resistivity_times_mean_free_path_along_worst_axis_1e-16_ohm_m2": 11.8}, "structure": {"cell": {"a": 3.178, "c": 12.494}, "sites": [["Sc", "2g", 0, 0, 0.1241], ["Sc", "2g", 0, 0, 0.3753], ["Ni", "1c", 0.5, 0.5, 0], ["Ni", "2h", 0.5, 0.5, 0.2463], ["Ru", "1d", 0.5, 0.5, 0.5]], "relaxed_in": "r²SCAN", "starting_structure": "a calculated one from the Alexandria database"}, "ground_state": {"method": "r²SCAN", "program": "dft", "energy_above_hull_meV_per_atom": 6, "magnetic_order": "none"}, "notes_on_the_results": {"notes": ["The plasma frequency is 4.74 eV in the ab plane and 5.65 along c, with a root mean square of 5.06. On their own k-mesh, these sums have 0.56 states per eV and atom at the Fermi level.", "The resistivity times λ is 11.8 × 10⁻¹⁶ Ω m² in the ab plane and 8.72 along c, with a harmonic mean of 10.5."]}, "run_times": {"this_property": ["r²SCAN single point with band energies, 2 runs (8 atoms, 392 k-points): 16 s (bands at 77 k-points) and 21 s (bands at 180 k-points) on 4 vCPUs (AMD EPYC).", "r²SCAN single point with band energies, 3 runs (8 atoms, 392 k-points): from 14 s (bands at 396 k-points) to 21 s (bands at 320 k-points) on 16 vCPUs, summing to 49 s.", "BoltzTraP2, band interpolation and Boltzmann transport, 3 runs (8 atoms, 7 bands): from 7 s (77 irreducible k-points) to 8 s (396 irreducible k-points) on 4 vCPUs (AMD EPYC), summing to 22 s.", "Together these used 17 vCPU-minutes."]}}